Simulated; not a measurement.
{"formula": "GaAl3N4", "space_group": "Cm", "property": "vacancy", "of": {"defect": "N vacancy", "site": ["N", "2a", 0.4357, 0, 0.7633], "charge": 0}, "method": {"name": "r²SCAN supercell, relaxed in a fixed cell", "program": "dft", "known_error": "In 25 pure metals the vacancy's energy was 0.3 eV from the measured one on average and up to 1.1 eV off, and five vacancies other than O's in compounds with a gap were 0.2 to 1.1 eV too low; no alloy or metallic compound was checked, and of magnetic compounds only two oxides, whose O vacancies were 0.3 and 0.9 eV too high."}, "notes": ["It is in a supercell of 96 atoms that repeats every 10.8 Å.", "In the compound the chemical potential of N is at most its element's, and wherever it is lower, the vacancy costs less by as much.", "Only the neutral defect was calculated, though in a crystal with a gap a charged one may cost less.", "An element's sites are numbered in the order in which the structure lists them.", "The remaining notes are on the crystal's structure and ground state.", "The gap in r²SCAN is typically 20 to 30% too narrow, by our tests."], "structure": {"cell": {"a": 11.437, "b": 3.125, "c": 5.41, "beta": 118.23}, "sites": [["Ga", "2a", 0, 0, 0], ["Al", "2a", 0.2479, 0, 0.5825], ["Al", "2a", 0.4992, 0, 0.4999], ["Al", "2a", 0.7503, 0, 0.0836], ["N", "2a", 0.1937, 0, 0.1936], ["N", "2a", 0.4357, 0, 0.7633], ["N", "2a", 0.6886, 0, 0.6899], ["N", "2a", 0.9389, 0, 0.2791]], "relaxed_in": "r²SCAN", "starting_structure": "an ordered model of a disordered alloy, made by putting other elements into a structure from the Materials Project or the Crystallography Open Database and relaxing it with the learned potential PET-OMat"}, "values": {"formation_energy_with_its_atom_put_in_its_element_eV": 5.19, "the_same_with_no_atom_moved_eV": 5.48, "element_as": "N₂ molecules", "change_of_net_moment_muB": 1.0}, "ground_state": {"method": "r²SCAN", "program": "dft", "energy_above_hull_meV_per_atom": 5, "magnetic_order": "none"}, "notes_on_the_results": {"notes": ["Of the sites that DFT relaxed, the cheapest is N2.", "Relaxing moves the nearest atoms: 2 Al by 0.02 Å inwards on average; 2 Ga by 0.10 Å inwards on average.", "The crystal's gap in r²SCAN is 4.10 eV, and the vacancy leaves 1.0 electrons in it, about 2.9 eV above the valence band. Its empty levels lie down to about 0.2 eV under the conduction band, and further filled levels lie up to about 0.1 eV above the valence band.", "A learned potential (PET-OMat) gave DFT its first guesses, and found no other low minimum by pushing the atoms around this vacancy. Also relaxed: N1, 0.59 eV higher (its largest move is Ga's 0.16 Å and its highest filled level lies about 2.9 eV above the valence band); N4, 0.63 eV higher (its largest move is Ga's 0.09 Å and its highest filled level lies about 3.1 eV above the valence band). A further site was relaxed only with that potential, which puts N3 higher, though it can misrank them."]}, "run_times": {"this_property": ["The learned potential PET-OMat, relaxations of a supercell with a vacancy (95 atoms, 4 defect positions): 43 s on 16 vCPUs (Intel Xeon).", "r²SCAN relaxation in a fixed cell, 7 runs (9 k-points): from 26 s (96 atoms, 4 steps) to 70 s (95 atoms, spin-polarised, 7 steps) on 16 vCPUs (AMD EPYC), summing to 4.6 min.", "r²SCAN single point, 10 runs (95 atoms, spin-polarised): from 27 s (9 k-points) to 52 s (20 k-points) on 16 vCPUs (AMD EPYC), summing to 6.3 min.", "r²SCAN single point, 2 runs (8 atoms): 8 s (108 k-points) and 12 s (240 k-points) on 4 vCPUs (AMD EPYC).", "Together these used 3.1 vCPU-hours.", "Its runs, timed or not, include those on the perfect crystal, but not any shared ones behind its element's energy."]}}